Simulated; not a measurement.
{"fragment": "Cl2", "formula": "Cl2", "face": "ZrSi₂(021)", "about": "Part of a network of reactions for the thermal atomic layer deposition of ZrSi2 on itself. The slab was cut from the crystal at rev-vdW-DF2's lattice (a = 3.698, b = 14.789, c = 3.674 Å), and is 8.9 Å thick, with its lowest 56% of atoms held and Si outermost. In rev-vdW-DF2 it had the lowest surface energy, by only 2.8%, of 36 endings of 9 low-index faces that aren't polar, each in its smallest cell, at chemical potentials midway between those of the film's equilibria with its two neighbouring solids. In rev-vdW-DF2's tests of this slab with Cl, CO and an adatom, a finer k-mesh than the energies' moved an energy of adsorption by up to 0.02 eV (1.3%), a wider cell (where the site was the same) by 0.03 eV (2.3%), and more held layers by 0.10 eV (7.1%), where the percentages are of those energies' mean size. By rev-vdW-DF2's static energies this ending would take up more Si even at the film's Si-poor limit, so a lone fragment here binds to a face that would probably be partly covered.", "method": "Plane-wave PAW DFT. rev-vdW-DF2 made the structures and vibrations, from starts that learned potentials proposed, and r²SCAN+rVV10, optB88-vdW and RPBE are single points on those structures. optB88-vdW is close kin to rev-vdW-DF2, so their agreement shows little, and RPBE has no dispersion, so it binds large fragments too weakly. A star marks what is adsorbed. Each fragment is alone in its cell on a clean face, where a film that grows is crowded and rough. Energies are electronic, with no zero-point energy unless they say so. The slab is Zr18Si36, with its lowest 30 atoms held, in a cell of 0.92 nm² by 22.5 Å, with a dipole correction. Its k-mesh is 2×2 shifted for structures and 3×3 for energies, which are extrapolated from a Gaussian smearing of 0.2 eV. Each energy had a search for lower electronic states. rev-vdW-DF2's also tested for a magnet, and the other methods have spin only where it found one. Free molecules and solids were relaxed in rev-vdW-DF2 too, in cells and meshes of their own, and each method has one cutoff for them and the slab. Atoms count as bonded within 1.22 times the sum of their covalent radii plus 0.1 Å, and hollows of different stacking aren't told apart. Wavenumbers are with the slab held still, so by the reduced mass the stretch of a bond to one of its atoms is too low, by up to about half where that atom is much the lighter.", "search": "The learned potential PET-MAD relaxed 40 starts, which were made by docking it at random sites. Another learned potential relaxed 48 more starts. DFT relaxed 2 of the proposed structures.", "known_errors": ["Against 9 binding energies of H, O and small molecules on Ru, Rh and Ir, derived from measurements, the mean absolute error was 0.33 eV (29% of the mean size) in rev-vdW-DF2, 0.49 (43%) in r²SCAN+rVV10, 0.33 (29%) in optB88-vdW and 0.29 (25%) in RPBE. In rev-vdW-DF2, all of them were too strong. RPBE's error is mostly that of NH₃ and two alkanes, which it binds too weakly or not at all. In rev-vdW-DF2, 7 differences between them of over 0.2 eV (0.61 on average) were 25% off, and 100% had the right sign. So rev-vdW-DF2 missed our pass mark (0.2 eV and 25%, with differences under 50% off and 85% right in sign). Trends between faces are barely tested. No measured case had a halogen, a precursor or a large ligand, or was on Mo or a compound.", "A random 75 early fragments were searched again, about three times as hard and from another seed. In rev-vdW-DF2 that found a state over 0.1 eV lower (3% of a mean formation energy) in 6 of them, by at most 0.8 eV. The larger ones among them had had about 50 to 65 starts on PET-MAD, where later ones have 112."], "first_starts_that_became_something_else_on_PET-MAD": {"2 Cl*": 39}, "outcome": "No minimum was found in which it stays whole. In rev-vdW-DF2 the lowest of its starts relaxed to 2 Cl*.", "run_times": ["a search for a fragment's poses with the learned potential PET-MAD (56 atoms): 130 s on 16 vCPUs (Intel Xeon).", "relaxations with a learned potential, and not DFT (56 atoms): 8 s on one shared H100.", "rev-vdW-DF2 relaxation of a slab, 3 runs (54 to 56 atoms): 18 to 88 s each on 16 vCPUs (AMD EPYC, Intel Xeon).", "rev-vdW-DF2 single point on a slab, with a search for lower electronic states, 2 runs (54 atoms): 11 to 236 s each on 16 vCPUs (AMD EPYC, Intel Xeon).", "r²SCAN+rVV10 single point on a slab, with a search for lower electronic states (54 atoms): 40 s on 16 vCPUs (AMD EPYC).", "optB88-vdW single point on a slab, with a search for lower electronic states (54 atoms): 50 s on 16 vCPUs (Intel Xeon).", "RPBE single point on a slab, with a search for lower electronic states (54 atoms): 12 s on 16 vCPUs (AMD EPYC)."]}